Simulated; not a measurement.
{"material": "amorphous SiO₂/largely crystalline HfO₂ with an oxide layer of Sr, at 10.9×10¹⁴ cations/cm²", "family": "thinner and thicker dipole layers between amorphous silica and largely crystalline hafnia", "design": {"dopant": "Sr", "codopant": null, "share": 50, "cations": 12}, "added_cations_1e14_per_cm2": {"Sr": 10.88}, "method": "Learned potentials made this structure. NEP89 quenched the two films, and PET-MAD relaxed them, and then, with every mass set to 25 u, melted the middle of the stack at 5000 K, held it at 3200 K for 4.5 ps, cooled it to 1400 K in 9 ps and then to 100 K, and relaxed it. r²SCAN at 500 eV (PAW, Γ point, dipole correction) then relaxed it for up to 12 steps, towards 0.12 eV/Å. Atoms tagged 0 stayed where the potentials put them, and those tagged 2 moved as one body. The undoped stacks' and crystalline oxides' values were calculated beforehand in the DFT code, with the same PAW files. A threshold shift is the vacuum step of a blank, which is the same stack with a layer of HfO₂, less this stack's. The blank's layer has as many cations as this one. What HSE06 adds to the blank is taken from a blank with eight. No cell was tested for whether bonds still join the silica to the hafnia.", "check_against_measurements": "At this dose the method failed its check. With La, Al and Y, mean shifts from the blank were 0.37 V off, where predicting no shift gives 0.29, though the three came out in the measured order. From the stack with no layer, which wasn't the check's zero, they were 0.20 V off. The measured values were interpolated or scaled from other doses, and the other elements and quantities are unchecked at this one. Measured with Sr alone, in other stacks: the most negative of five caps of unknown dose (Kirsch et al., Applied Physics Letters, 2008), whose shifts were 0.25 to 0.6 V in size (Sivasubramani et al., VLSI Symposium 2007).", "limits": "There is no silicon channel, gate metal or fixed charge, and the layer was put at the interface by hand. The potentials have no explicit long-range electrostatics. PET-MAD's energies favour large dipoles more than r²SCAN's do, so it probably exaggerates differences between layers. The slab's free faces can set its gap. The melt's height is fixed by an assumed volume for each oxide, which the added thickness mostly repeats.", "note": "This is one small glass. Its step scatters from glass to glass by 0.6 to 1.2 V, depending on the layer, so only the mean of many is a prediction. A state's shares are as the DFT code divides it among the atoms, and another division would give other shares.", "zero_of_the_shifts": "The blank only adds HfO₂ to HfO₂, which should shift nothing, yet its vacuum step lies 0.41 ± 0.05 V from that of the stack with no layer, for an unknown cause. So the zero of these shifts is unsure by about that much, and those from the blank were mostly more negative than the measured ones.", "threshold_shift_of_all_cells_V": {"mean": -1.608, "standard_error": 0.092, "cells": 128, "mean_from_the_stack_with_no_layer": -1.198}, "r2SCAN": {"vacuum_step_hafnia_less_silica_eV": -0.117, "slab_gap_eV": 3.813, "highest_filled_state_shares": {"Si": 0.0, "O": 0.94, "Hf": 0.04, "Sr": 0.01}, "lowest_empty_state_shares": {"Si": 0.2, "O": 0.69, "Hf": 0.0, "Sr": 0.1}, "threshold_shift_V": -2.11, "largest_force_left_eV_per_angstrom": 0.115, "dopants": {"Sr": {"effective_coordination_number": 5.26, "oxygen_bond_angstrom": 2.53, "share_of_its_oxygens_on_Si": 0.72, "share_of_its_oxygens_on_Hf": 0.32}}, "Si_O_Si_bridges": 39, "oxygens_on_one_Si": 19, "O_O_bonds": 0}, "structure_from_the_learned_potentials": {"cell_angstrom": [10.5, 10.5, 31.0], "elements": "Si O O O O O O Si O Si O O Si O Si Si O O O O O O O Si O Si Si Si O Si O O Si O Si O O O Si Si O O O O O O Si Si O O O O O O Si Si O O O O O Si Si O O O O Si O Si O Si O Hf Hf O Hf Hf Hf O O Hf Hf O O Hf Hf O Hf O O O O O O O Hf O Hf Hf O O O Hf O O O O O O Hf O O Hf O O O Hf O O O Hf O O O Hf O Hf O O O O O O O Hf Hf O Hf Hf O O O O Sr Sr O O O Sr Sr Sr Sr Sr Sr O Sr O Sr O Sr Sr O O O O O O", "tags": "000101010101000101100110101010011100000101101001111000110010110010111110122221212221221211212122211112212211221111111222222112211121212112212111111111111111111111111111", "positions_angstrom": [[4.192, 7.309, 6.608], [10.113, 2.678, 7.285], [5.676, 0.878, 5.486], [3.509, 2.983, 13.47], [7.445, 2.252, 6.992], [6.252, 9.997, 16.338], [2.158, 2.069, 6.763], [6.22, 8.593, 17.185], [2.629, 6.923, 6.381], [0.278, 2.035, 12.613], [1.363, 6.406, 8.709], [2.143, 5.54, 11.05], [7.486, 5.762, 8.943], [6.693, 7.176, 8.83], [5.198, 10.013, 6.306], [8.781, 0.182, 10.143], [8.448, 8.192, 6.742], [7.686, 4.902, 10.276], [8.156, 7.915, 11.367], [10.499, 6.681, 6.341], [5.989, 3.708, 5.619], [6.341, 8.911, 13.011], [2.757, 7.997, 10.432], [3.377, 1.341, 7.559], [10.106, 8.592, 13.13], [1.363, 6.176, 7.081], [0.042, 9.881, 14.105], [5.959, 2.256, 6.369], [5.89, 2.46, 12.328], [1.162, 3.162, 7.445], [6.44, 9.789, 7.327], [2.798, 7.727, 16.231], [1.651, 6.916, 10.236], [0.716, 0.486, 13.05], [8.837, 1.728, 7.589], [5.156, 6.067, 6.249], [8.263, 9.516, 9.145], [6.666, 4.734, 7.989], [5.213, 7.354, 9.447], [1.29, 8.227, 16.355], [4.788, 8.552, 5.702], [10.253, 0.006, 10.573], [4.721, 5.957, 10.1], [4.737, 2.256, 7.469], [7.495, 10.482, 11.203], [1.644, 3.34, 9.0], [6.424, 5.077, 6.395], [4.43, 1.832, 12.757], [9.373, 0.148, 14.879], [3.759, 3.622, 10.357], [1.194, 9.385, 15.125], [8.926, 6.031, 8.259], [8.643, 1.626, 9.197], [3.774, 10.405, 6.975], [4.072, 4.423, 14.001], [6.848, 8.9, 11.52], [4.245, 7.67, 8.206], [7.83, 5.786, 5.894], [5.585, 8.531, 10.522], [1.404, 4.589, 6.758], [9.455, 5.969, 12.66], [9.557, 7.458, 12.061], [8.938, 6.659, 6.749], [8.978, 0.225, 6.977], [9.3, 2.418, 12.081], [2.813, 1.052, 9.056], [0.188, 7.298, 10.849], [2.603, 2.397, 10.25], [1.307, 2.448, 11.326], [3.734, 5.108, 11.065], [4.393, 5.2, 12.527], [8.029, 9.513, 7.535], [6.139, 7.324, 20.01], [9.58, 1.621, 25.087], [4.332, 9.454, 23.986], [0.833, 8.015, 25.51], [6.081, 1.619, 25.087], [9.656, 2.686, 15.542], [9.58, 6.87, 25.086], [4.393, 10.048, 21.762], [2.582, 8.338, 23.693], [7.83, 9.457, 23.989], [2.582, 6.867, 25.083], [4.354, 4.495, 21.818], [0.828, 5.575, 25.452], [0.831, 4.204, 23.984], [9.594, 5.687, 21.221], [7.826, 5.577, 25.459], [2.446, 0.426, 21.302], [0.763, 9.594, 21.823], [7.832, 2.769, 25.513], [8.12, 1.691, 21.147], [6.081, 3.09, 23.698], [2.564, 9.391, 19.96], [7.832, 8.019, 25.513], [4.33, 8.016, 25.512], [7.83, 4.207, 23.987], [4.369, 3.437, 17.831], [7.843, 8.384, 20.167], [6.288, 0.608, 21.432], [7.872, 9.679, 21.889], [2.581, 3.087, 23.692], [4.329, 2.766, 25.511], [4.544, 8.655, 20.024], [7.826, 0.328, 25.462], [9.569, 0.368, 23.502], [7.764, 2.371, 15.116], [4.029, 7.07, 21.218], [0.834, 2.766, 25.511], [2.577, 0.363, 23.501], [2.536, 5.678, 21.384], [7.95, 6.92, 21.617], [2.695, 4.758, 19.64], [4.283, 3.442, 19.74], [3.109, 1.841, 20.121], [0.853, 8.838, 17.834], [7.543, 2.244, 18.238], [0.832, 9.454, 23.985], [9.58, 8.342, 23.698], [6.076, 0.367, 23.501], [0.828, 0.325, 25.454], [4.331, 4.205, 23.984], [2.578, 5.613, 23.5], [5.751, 2.264, 20.583], [6.102, 4.673, 19.701], [6.081, 6.867, 25.086], [6.075, 5.616, 23.5], [6.104, 5.821, 21.377], [0.714, 1.562, 21.051], [9.471, 7.201, 19.606], [4.332, 0.324, 25.457], [9.293, 4.416, 19.669], [6.082, 8.34, 23.698], [6.24, 9.88, 19.911], [9.569, 5.617, 23.5], [7.579, 3.238, 19.881], [9.656, 0.483, 21.46], [9.581, 3.092, 23.698], [2.581, 1.618, 25.084], [0.632, 8.542, 19.787], [4.331, 5.574, 25.456], [1.006, 6.922, 20.945], [7.756, 4.438, 21.835], [0.78, 4.532, 21.868], [7.462, 4.325, 13.598], [4.55, 8.861, 14.707], [4.656, 0.633, 13.793], [9.511, 9.837, 19.79], [3.592, 1.404, 11.357], [6.295, 2.844, 10.051], [0.899, 3.072, 19.175], [8.782, 0.17, 17.435], [7.253, 0.603, 13.638], [10.083, 4.35, 10.627], [1.954, 10.042, 11.053], [0.487, 2.934, 13.954], [4.23, 5.815, 16.869], [0.131, 7.141, 16.065], [0.69, 5.56, 14.4], [10.369, 2.068, 17.226], [5.761, 2.093, 16.476], [8.725, 6.325, 17.245], [7.633, 8.493, 18.048], [6.165, 7.28, 16.229], [2.985, 5.244, 14.804], [5.423, 4.304, 14.865], [4.818, 8.515, 18.066], [9.33, 4.597, 15.624]]}, "structure_after_r2SCAN": {"cell_angstrom": [10.5, 10.5, 31.0], "elements": "Si O O O O O O Si O Si O O Si O Si Si O O O O O O O Si O Si Si Si O Si O O Si O Si O O O Si Si O O O O O O Si Si O O O O O O Si Si O O O O O Si Si O O O O Si O Si O Si O Hf Hf O Hf Hf Hf O O Hf Hf O O Hf Hf O Hf O O O O O O O Hf O Hf Hf O O O Hf O O O O O O Hf O O Hf O O O Hf O O O Hf O O O Hf O Hf O O O O O O O Hf Hf O Hf Hf O O O O Sr Sr O O O Sr Sr Sr Sr Sr Sr O Sr O Sr O Sr Sr O O O O O O", "tags": "000101010101000101100110101010011100000101101001111000110010110010111110122221212221221211212122211112212211221111111222222112211121212112212111111111111111111111111111", "positions_angstrom": [[4.192, 7.309, 6.608], [10.113, 2.678, 7.285], [5.676, 0.878, 5.486], [3.532, 3.057, 13.447], [7.445, 2.252, 6.992], [6.367, 10.226, 16.078], [2.158, 2.069, 6.763], [6.297, 8.857, 16.973], [2.629, 6.923, 6.381], [0.28, 2.126, 12.557], [1.363, 6.406, 8.709], [2.137, 5.586, 11.041], [7.486, 5.762, 8.943], [6.693, 7.176, 8.83], [5.198, 10.013, 6.306], [8.789, 0.188, 10.138], [8.448, 8.192, 6.742], [7.685, 4.912, 10.281], [8.142, 7.945, 11.332], [10.499, 6.681, 6.341], [5.989, 3.708, 5.619], [6.314, 8.93, 12.978], [2.787, 8.028, 10.408], [3.377, 1.341, 7.559], [10.096, 8.671, 13.054], [1.363, 6.176, 7.081], [0.055, 9.958, 14.022], [5.959, 2.256, 6.369], [5.887, 2.506, 12.298], [1.162, 3.162, 7.445], [6.44, 9.789, 7.327], [2.825, 7.817, 16.128], [1.666, 6.962, 10.215], [0.703, 0.583, 12.986], [8.837, 1.728, 7.589], [5.156, 6.067, 6.249], [8.263, 9.516, 9.145], [6.666, 4.734, 7.989], [5.213, 7.354, 9.447], [1.334, 8.362, 16.229], [4.788, 8.552, 5.702], [10.271, 0.008, 10.535], [4.726, 5.951, 10.06], [4.737, 2.256, 7.469], [7.503, 10.508, 11.196], [1.644, 3.34, 9.0], [6.424, 5.077, 6.395], [4.427, 1.895, 12.723], [9.408, 0.192, 14.84], [3.753, 3.652, 10.314], [1.292, 9.445, 14.928], [8.926, 6.031, 8.259], [8.643, 1.626, 9.197], [3.774, 10.405, 6.975], [4.092, 4.508, 13.952], [6.838, 8.932, 11.498], [4.245, 7.67, 8.206], [7.83, 5.786, 5.894], [5.588, 8.563, 10.484], [1.404, 4.589, 6.758], [9.501, 6.03, 12.562], [9.565, 7.529, 11.991], [8.938, 6.659, 6.749], [8.978, 0.225, 6.977], [9.311, 2.497, 12.002], [2.813, 1.052, 9.056], [0.207, 7.403, 10.787], [2.609, 2.418, 10.23], [1.32, 2.503, 11.289], [3.725, 5.127, 11.027], [4.4, 5.258, 12.472], [8.029, 9.513, 7.535], [6.181, 7.745, 19.824], [9.646, 2.045, 24.836], [4.398, 9.878, 23.736], [0.899, 8.439, 25.26], [6.147, 2.043, 24.837], [9.662, 2.924, 15.435], [9.646, 7.294, 24.835], [4.466, 10.451, 21.508], [2.648, 8.762, 23.443], [7.896, 9.881, 23.739], [2.647, 7.291, 24.832], [4.422, 4.912, 21.574], [0.893, 5.998, 25.202], [0.897, 4.628, 23.734], [9.657, 6.077, 20.976], [7.892, 6.001, 25.209], [2.504, 0.814, 21.074], [0.826, 9.996, 21.578], [7.898, 3.193, 25.263], [8.196, 2.078, 20.845], [6.147, 3.514, 23.447], [2.625, 9.816, 19.705], [7.898, 8.442, 25.263], [4.396, 8.439, 25.261], [7.895, 4.631, 23.737], [4.374, 3.683, 17.643], [7.911, 8.762, 19.963], [6.357, 1.005, 21.179], [7.933, 10.09, 21.646], [2.647, 3.511, 23.442], [4.395, 3.19, 25.261], [4.596, 9.073, 19.78], [7.892, 0.752, 25.211], [9.635, 0.792, 23.252], [7.811, 2.495, 14.989], [4.05, 7.497, 20.961], [0.899, 3.19, 25.26], [2.642, 0.787, 23.25], [2.604, 6.086, 21.137], [8.007, 7.314, 21.4], [2.799, 5.19, 19.374], [4.345, 3.822, 19.541], [3.17, 2.262, 19.959], [0.947, 9.105, 17.634], [7.525, 2.633, 18.001], [0.897, 9.878, 23.735], [9.645, 8.766, 23.448], [6.142, 0.791, 23.251], [0.893, 0.749, 25.204], [4.397, 4.629, 23.734], [2.643, 6.037, 23.25], [5.828, 2.692, 20.395], [6.159, 5.092, 19.422], [6.147, 7.291, 24.836], [6.141, 6.04, 23.249], [6.166, 6.211, 21.133], [0.773, 1.95, 20.801], [9.534, 7.58, 19.411], [4.397, 0.748, 25.207], [9.338, 4.822, 19.386], [6.148, 8.764, 23.448], [6.315, 10.295, 19.644], [9.634, 6.041, 23.25], [7.633, 3.638, 19.627], [9.718, 0.879, 21.208], [9.646, 3.515, 23.448], [2.647, 2.042, 24.834], [0.699, 8.925, 19.581], [4.396, 5.997, 25.206], [1.069, 7.322, 20.736], [7.819, 4.839, 21.573], [0.844, 4.924, 21.601], [7.478, 4.441, 13.459], [4.486, 8.978, 14.645], [4.621, 0.688, 13.741], [9.568, 10.204, 19.552], [3.589, 1.45, 11.334], [6.32, 2.829, 10.05], [0.979, 3.477, 18.954], [8.729, 0.496, 17.294], [7.225, 0.6, 13.69], [10.107, 4.413, 10.598], [1.973, 10.066, 11.073], [0.506, 3.064, 13.864], [4.296, 6.005, 16.776], [0.161, 7.288, 15.982], [0.74, 5.727, 14.31], [10.386, 2.345, 17.117], [5.73, 2.322, 16.311], [8.721, 6.536, 17.132], [7.69, 8.781, 17.851], [6.213, 7.493, 16.098], [3.006, 5.328, 14.753], [5.467, 4.427, 14.776], [4.875, 8.9, 17.82], [9.305, 4.816, 15.455]]}, "run_times": ["melt and quench of 2 cells with the learned potential PET-MAD, 64 runs (168 atoms): 3,206 to 5,577 s each on 4 vCPUs (AMD EPYC, Intel Xeon).", "r²SCAN relaxation, 128 runs (168 atoms): 98 to 1,326 s each on 16 vCPUs (AMD EPYC, Intel Xeon).", "HSE06 single point, 4 runs (168 atoms): 426 to 1,154 s each on 16 vCPUs (AMD EPYC, Intel Xeon)."]}